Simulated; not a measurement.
{"material": "amorphous Nb₀.₉La₀.₁O₂.₄ on GaN", "family": "amorphous insulators on GaN and silicon carbide", "design": {"channel": "GaN", "host": "Nb", "guest": "La", "share": 0.1, "nitrogen": 0}, "what": "one cell of amorphous Nb₀.₉La₀.₁O₂.₄", "formula": "La3Nb27O72", "method": "Quenched from the melt with the learned potential PET-MAD, which also gave the vibrations, and relaxed with its cell in r²SCAN (our DFT code). The gap with vibrations is from one snapshot, so its difference from the gap at rest is noisy. A gap is at Γ. It passes over one filled level for every 20 anions, and up to as many empty ones that are spread over fewer than ten atoms. Our DFT code is version 0.2.0, and VASP is version 6.6.1, in our patched build r10. PET-MAD gives forces in two ways, as the gradient of its energy and by a quicker direct prediction, which needn't agree with it. This cell was quenched with the gradient, and the glasses in the method's own check against measurements with the direct forces. The optical permittivity is from r²SCAN in VASP.", "check_against_measurements": {"summary": "Barriers for holes were compared with 18 photoemission values from three groups, mostly of simple oxides on GaN. A change of insulator within one group's values was 0.63 eV off, against 1.03 eV for predicting no change, but among the metal oxides alone it was hardly better than predicting no change. Barriers for electrons failed the same check (1.6 eV off, no better than no change), and oxynitrides, the interface's own dipole and the other properties are unchecked.", "properties": {"barrier for holes": {"bar": "missed, with an error in a change of 0.63 eV, where 0.5 was allowed and predicting no change gives 1.03", "least_change_taken_as_resolved": "0.65 eV"}}, "failed": {"barrier for electrons": "an error in a change of 1.63 eV, against a bar of 0.50 and 1.60 for predicting no change"}}, "known_limit": "Against 12 measured cases on GaN and SiC, ten of this method's conduction edges were within about 0.8 eV, as often high as low. MgO's was about 3 eV too low, and that of an oxide of Al and Ti 1.5 eV too high. So a change in the barrier for electrons between insulators was no better than predicting none.", "caveats": ["By our own rule, a cell is partly crystallised if its cations' strongest Bragg peak is over half a perfect crystal's. Glassy ones have 0.15 to 0.4 of it, and some lie between.", "The hybrid's gaps of these glasses can miss those of real films by about 2 eV either way. Silica's is 9.9 eV against a measured 8.9 (Afanas'ev and Stesmans, 2000), and MgO's barriers on GaN are 2.3 eV for holes and 0.1 for electrons, against a measured 1.2 and 2.8 (Supardan and colleagues, 2019)."], "quench_ps": 13.8, "partly_crystallised": false, "density_g_cm3": 4.167, "optical_permittivity_zz": 4.066, "gap_ev": {"r2scan": 3.438, "hse06": 4.438, "dielectric_dependent_pbe0": 5.164, "dielectric_dependent_pbe0_with_vibrations": 4.908}, "cations": {"La": {"anions_around": 7.333, "median_bond_angstrom": 2.483}, "Nb": {"anions_around": 5.37, "median_bond_angstrom": 1.939}}, "largest_force_left_ev_angstrom": 0.042, "structure_from_learned_potential": {"lattice_angstrom": [[11.749, 0.0, 0.0], [0.0, 11.749, 0.0], [0.0, 0.0, 11.749]], "sites_fractional": [["O", 0.7324, 0.3701, 0.1891], ["Nb", 0.4374, 0.1083, 0.7634], ["Nb", 0.4041, 0.1617, 0.4445], ["O", 0.421, 0.3063, 0.504], ["Nb", 0.4651, 0.8506, 0.6999], ["O", 0.4058, 0.0905, 0.606], ["O", 0.7554, 0.7428, 0.4189], ["Nb", 0.8194, 0.2191, 0.2077], ["O", 0.3497, 0.434, 0.223], ["O", 0.7709, 0.1043, 0.8213], ["Nb", 0.1297, 0.1459, 0.7568], ["O", 0.3301, 0.8707, 0.6205], ["O", 0.7784, 0.1878, 0.6037], ["O", 0.6379, 0.9441, 0.9736], ["O", 0.0403, 0.6775, 0.0622], ["Nb", 0.733, 0.4924, 0.5917], ["O", 0.5845, 0.9885, 0.7217], ["O", 0.2649, 0.7556, 0.4331], ["Nb", 0.0233, 0.991, 0.2985], ["O", 0.6309, 0.7924, 0.7939], ["O", 0.8566, 0.3018, 0.3453], ["Nb", 0.003, 0.6797, 0.2081], ["O", 0.1725, 0.0605, 0.6345], ["O", 0.3198, 0.7737, 0.9542], ["O", 0.1064, 0.1812, 0.9251], ["O", 0.1856, 0.3002, 0.1316], ["O", 0.5283, 0.0278, 0.1875], ["O", 0.5323, 0.3548, 0.0406], ["O", 0.1484, 0.574, 0.2267], ["O", 0.1517, 0.0657, 0.2372], ["Nb", 0.2285, 0.4724, 0.1401], ["O", 0.4356, 0.7012, 0.7584], ["Nb", 0.7924, 0.1, 0.4724], ["O", 0.9254, 0.3345, 0.8905], ["O", 0.8257, 0.4998, 0.4649], ["O", 0.0184, 0.8503, 0.2322], ["O", 0.9742, 0.1959, 0.7254], ["Nb", 0.6246, 0.6311, 0.8169], ["O", 0.9461, 0.2742, 0.1221], ["Nb", 0.8272, 0.2441, 0.7612], ["O", 0.5198, 0.1357, 0.9124], ["O", 0.5624, 0.8108, 0.5737], ["O", 0.8458, 0.8807, 0.8519], ["O", 0.0283, 0.5017, 0.7394], ["O", 0.7346, 0.9093, 0.2487], ["Nb", 0.2632, 0.1666, 0.181], ["Nb", 0.6177, 0.245, 0.9785], ["O", 0.0248, 0.7397, 0.8293], ["O", 0.8502, 0.8577, 0.6349], ["Nb", 0.8067, 0.4616, 0.3015], ["Nb", 0.2474, 0.9724, 0.5099], ["O", 0.9366, 0.0539, 0.4387], ["Nb", 0.7034, 0.7486, 0.245], ["O", 0.8091, 0.395, 0.6865], ["O", 0.1616, 0.5574, 0.558], ["Nb", 0.1728, 0.4716, 0.699], ["O", 0.9292, 0.5227, 0.2302], ["O", 0.4081, 0.9495, 0.8228], ["Nb", 0.4838, 0.3905, 0.6332], ["O", 0.5901, 0.4995, 0.7196], ["O", 0.7176, 0.9644, 0.4886], ["O", 0.6084, 0.4255, 0.5201], ["O", 0.8438, 0.7142, 0.1797], ["O", 0.3449, 0.8456, 0.1903], ["Nb", 0.0372, 0.3026, 0.9955], ["Nb", 0.3531, 0.6406, 0.8972], ["O", 0.0547, 0.9902, 0.7959], ["O", 0.7163, 0.1758, 0.0868], ["La", 0.9591, 0.5758, 0.9069], ["O", 0.3275, 0.5502, 0.0371], ["Nb", 0.6058, 0.9918, 0.3102], ["Nb", 0.978, 0.8612, 0.751], ["O", 0.1194, 0.928, 0.429], ["La", 0.5211, 0.5274, 0.1518], ["Nb", 0.7237, 0.7991, 0.5564], ["Nb", 0.1281, 0.7042, 0.499], ["O", 0.0743, 0.796, 0.6152], ["O", 0.3221, 0.0949, 0.063], ["O", 0.7294, 0.6493, 0.6417], ["O", 0.5993, 0.7247, 0.1347], ["Nb", 0.3904, 0.7895, 0.3237], ["O", 0.0233, 0.686, 0.3885], ["O", 0.3713, 0.9606, 0.4073], ["Nb", 0.7029, 0.9522, 0.8384], ["O", 0.92, 0.0788, 0.2169], ["O", 0.5178, 0.6023, 0.936], ["O", 0.3549, 0.4656, 0.6646], ["O", 0.2937, 0.1472, 0.8067], ["La", 0.4396, 0.9332, 0.0305], ["O", 0.5002, 0.265, 0.7248], ["O", 0.23, 0.5686, 0.8206], ["O", 0.7546, 0.5979, 0.8862], ["O", 0.5529, 0.8365, 0.3372], ["O", 0.3806, 0.1968, 0.2816], ["O", 0.1689, 0.3123, 0.7107], ["O", 0.2462, 0.1281, 0.4516], ["O", 0.5515, 0.1021, 0.4241], ["O", 0.7298, 0.1258, 0.3219], ["O", 0.7065, 0.3101, 0.8673], ["O", 0.1024, 0.4494, 0.0018], ["O", 0.6863, 0.5714, 0.2819], ["O", 0.4299, 0.6457, 0.2908]]}, "structure_after_r2scan": {"lattice_angstrom": [[11.748, 0.107, -0.194], [0.107, 11.541, -0.134], [-0.194, -0.134, 11.988]], "sites_fractional": [["O", 0.7256, 0.3682, 0.2003], ["Nb", 0.4427, 0.1068, 0.7641], ["Nb", 0.3957, 0.154, 0.4515], ["O", 0.4135, 0.3031, 0.5104], ["Nb", 0.4668, 0.8432, 0.7042], ["O", 0.4047, 0.088, 0.6092], ["O", 0.7497, 0.7428, 0.4173], ["Nb", 0.8242, 0.2169, 0.208], ["O", 0.3527, 0.4321, 0.2159], ["O", 0.7676, 0.1114, 0.828], ["Nb", 0.1338, 0.1449, 0.7567], ["O", 0.3302, 0.8649, 0.6235], ["O", 0.778, 0.1913, 0.6085], ["O", 0.6479, 0.9435, 0.9766], ["O", 0.0236, 0.6754, 0.0576], ["Nb", 0.7301, 0.493, 0.5904], ["O", 0.584, 0.99, 0.7252], ["O", 0.2653, 0.7575, 0.4321], ["Nb", 0.0239, 0.9898, 0.3022], ["O", 0.6276, 0.7905, 0.8], ["O", 0.8778, 0.3076, 0.3346], ["Nb", 0.9994, 0.6797, 0.2027], ["O", 0.1697, 0.0577, 0.6323], ["O", 0.3196, 0.7723, 0.9511], ["O", 0.1098, 0.1828, 0.9228], ["O", 0.1837, 0.2997, 0.129], ["O", 0.5324, 0.0383, 0.1827], ["O", 0.5383, 0.3574, 0.0352], ["O", 0.1512, 0.5806, 0.2195], ["O", 0.1448, 0.0691, 0.2411], ["Nb", 0.2292, 0.4743, 0.1343], ["O", 0.4345, 0.6947, 0.7623], ["Nb", 0.7941, 0.1035, 0.4765], ["O", 0.926, 0.3393, 0.8928], ["O", 0.8161, 0.4955, 0.4631], ["O", 0.0245, 0.8495, 0.2294], ["O", 0.9732, 0.1961, 0.7324], ["Nb", 0.6214, 0.6277, 0.8246], ["O", 0.9452, 0.2634, 0.117], ["Nb", 0.827, 0.2483, 0.7641], ["O", 0.5249, 0.1379, 0.9096], ["O", 0.5624, 0.8122, 0.5778], ["O", 0.8481, 0.8836, 0.8406], ["O", 0.0274, 0.4996, 0.7256], ["O", 0.7376, 0.9153, 0.2561], ["Nb", 0.2584, 0.1618, 0.182], ["Nb", 0.6263, 0.2484, 0.9721], ["O", 0.0273, 0.7361, 0.8198], ["O", 0.8555, 0.8556, 0.6273], ["Nb", 0.8108, 0.4638, 0.3016], ["Nb", 0.2433, 0.9633, 0.5152], ["O", 0.9374, 0.0582, 0.4399], ["Nb", 0.6977, 0.7531, 0.2462], ["O", 0.8102, 0.4008, 0.6891], ["O", 0.1626, 0.5557, 0.5534], ["Nb", 0.1721, 0.4697, 0.6909], ["O", 0.9277, 0.5228, 0.2257], ["O", 0.4151, 0.9441, 0.8247], ["Nb", 0.4822, 0.39, 0.6345], ["O", 0.5919, 0.5031, 0.7182], ["O", 0.7184, 0.9683, 0.4896], ["O", 0.6022, 0.423, 0.524], ["O", 0.8396, 0.7205, 0.1857], ["O", 0.3473, 0.8462, 0.1938], ["Nb", 0.038, 0.3002, 0.9987], ["Nb", 0.351, 0.6349, 0.8957], ["O", 0.0625, 0.9883, 0.7926], ["O", 0.7211, 0.1786, 0.0836], ["La", 0.9601, 0.5705, 0.8951], ["O", 0.3255, 0.5496, 0.0337], ["Nb", 0.6082, 0.0031, 0.3072], ["Nb", 0.9824, 0.8599, 0.7439], ["O", 0.1139, 0.9206, 0.4297], ["La", 0.5205, 0.5269, 0.1532], ["Nb", 0.7231, 0.8014, 0.553], ["Nb", 0.1293, 0.7043, 0.4932], ["O", 0.0814, 0.798, 0.6116], ["O", 0.3193, 0.0833, 0.0698], ["O", 0.7326, 0.6519, 0.6367], ["O", 0.5902, 0.7379, 0.1342], ["Nb", 0.3916, 0.7938, 0.3271], ["O", 0.0222, 0.6842, 0.3841], ["O", 0.3683, 0.9586, 0.4168], ["Nb", 0.7044, 0.9548, 0.8426], ["O", 0.9113, 0.071, 0.2216], ["O", 0.5176, 0.5984, 0.939], ["O", 0.3548, 0.4687, 0.6688], ["O", 0.2963, 0.1405, 0.8074], ["La", 0.4483, 0.9247, 0.0338], ["O", 0.5009, 0.2641, 0.726], ["O", 0.2255, 0.5639, 0.8189], ["O", 0.7561, 0.5959, 0.8891], ["O", 0.553, 0.8486, 0.336], ["O", 0.3683, 0.1905, 0.2907], ["O", 0.1695, 0.307, 0.7051], ["O", 0.2389, 0.1217, 0.4561], ["O", 0.5464, 0.102, 0.4245], ["O", 0.7291, 0.1396, 0.3309], ["O", 0.7083, 0.3223, 0.8664], ["O", 0.1014, 0.4499, 0.0022], ["O", 0.6877, 0.5783, 0.2741], ["O", 0.439, 0.6471, 0.2998]]}, "run_times": ["r²SCAN and HSE06 on the channel's crystal in our DFT code (4 atoms): 11 s on 16 vCPUs (Intel Xeon).", "melt and quench of the insulator on the channel with PET-MAD, 10 runs (279 atoms): 1,283 to 3,893 s each on 16 vCPUs (AMD EPYC).", "r²SCAN relaxation of the stack in our DFT code, 10 runs (369 atoms): 440 to 789 s each on 16 vCPUs (AMD EPYC, Intel Xeon).", "melt, quench and vibrations of the glass with PET-MAD, on its energy's gradient, 6 runs (102 atoms): 3,290 to 3,600 s each on 4 vCPUs (AMD EPYC).", "r²SCAN relaxation of the glass in our DFT code, 6 runs (102 atoms): 202 to 603 s each on 16 vCPUs (AMD EPYC, Intel Xeon).", "levels of the glass in our DFT code, once with HSE06 and twice with dielectric-dependent PBE0, 6 runs (102 atoms): 276 to 390 s each on 16 vCPUs (AMD EPYC)."]}